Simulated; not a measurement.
{"formula": "SnGe4Te5", "space_group": "Immm", "property": "optical response and colour of a metal", "method": {"name": "r²SCAN+rVV10", "program": "dft", "known_error": "In our tests on 21 metals, its reflectance near 633 nm missed the measured one by 4 percentage points in the median, but by 19 to 28 in copper, TiN and AuAl₂, and in an earlier test by 38 in VN."}, "notes": ["The spectrum is that of independent particles, without local fields or spin–orbit coupling. The free electrons' damping isn't calculated, but taken as 0.1 eV. The transitions between bands are smeared by 0.1 eV, and their lifetimes, which would smooth peaks and dips, are left out.", "A reflectance is a flat surface's at normal incidence, and the colour is that of its mirror reflection in daylight. They and ε are means over polarisations. The film is free-standing and has that mean ε, and the sunlight is AM1.5G. The sphere is far smaller than the wavelength, and a value for a range is a mean over photon energy. The dip is the lowest clear local minimum from 390 to 750 nm, and its place is only rough."], "caution": "Some of these results are doubtful; see the notes after them.", "values": {"unscreened_plasma_energy_of_free_electrons_eV": null, "polarisation_of_plasmon_and_onset": "none, as they are those of the mean ε", "lowest_plasmon_eV": null, "interband_onset_eV": null, "reflectance_percent": {"450 nm": 81, "550 nm": 77, "633 nm": 80, "650 nm": 81}, "permittivity_at_633_nm": {"ε1": -35, "ε2": 39}, "dip_in_reflectance": {"wavelength_nm": 550, "reflectance_percent": 77}, "interband_ε2": {"0.5 eV": 29, "0.75 eV": 61, "1 eV": 73, "1.25 eV": 95, "1.5 eV": 139, "2 eV": 37, "3 eV": 11, "5 eV": 1.6}, "plasmonic_quality_−ε1/ε2_at_633_nm": 0.88, "colour_CIELAB": {"L*": 91, "a*": 2, "b*": -2, "C*": 3}, "sunlight_absorbed_by_an_opaque_piece_percent": 23, "daylight_through_a_10_nm_film_percent": 9, "width_of_hyperbolic_range_eV": 0.0, "absorption_of_a_small_sphere_in_water_um2_per_um3": {"400 to 700 nm": 5.9, "700 to 1350 nm": 1.1}, "mean_interband_ε2_from_800_to_2500_nm": 81}, "structure": {"cell": {"a": 4.251, "b": 6.021, "c": 21.315}, "sites": [["Sn", "2a", 0, 0, 0], ["Ge", "4i", 0, 0, 0.2018], ["Ge", "4i", 0, 0, 0.3983], ["Te", "2d", 0.5, 0, 0.5], ["Te", "4j", 0.5, 0, 0.1064], ["Te", "4j", 0.5, 0, 0.3014]], "relaxed_in": "r²SCAN+rVV10", "starting_structure": "a calculated one from the Alexandria database"}, "ground_state": {"method": "r²SCAN+rVV10", "program": "dft", "energy_above_hull_meV_per_atom": 51, "magnetic_order": "none"}, "notes_on_the_results": {"notes": ["In this method it is a semimetal, whose few free carriers depend on how the Fermi level is smeared. Their plasma energy comes out about 0.2 eV, which is too rough to count as a value, and the plasmon gets none either.", "Up to 8 eV, the mean ε₂ of the transitions between bands has local peaks of 140 at 1.5 eV and 6.7 at 6.7 eV. It is already over 1 at 0.3 eV, the lowest energy that is looked at, so no onset is given.", "The absorption of a small sphere of it in water has no strong, clear peak between 0.5 and 5 eV, but rises to 345 μm² per μm³ by 5 eV. The sphere's plasmon needs ε₁ near −3.5 and a small ε₂.", "The remaining notes are on the crystal's structure and ground state.", "The ground state's bands, in r²SCAN+rVV10, touch or overlap only slightly, and that functional can close a real gap."]}, "run_times": {"this_property": ["r²SCAN+rVV10 single point with independent-particle optics (10 atoms, 120 k-points, 75 empty bands): 41 min on 4 vCPUs (AMD EPYC)."]}}